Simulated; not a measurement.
{"formula": "Sc3Se", "space_group": "Cmcm", "property": "a calculation that gave no result", "of": {"calculation": "magnetocrystalline anisotropy", "settings": {"functional": "r2SCAN", "self-consistent": false}}, "method": {"name": "magnetocrystalline anisotropy, for the crystal as relaxed in r²SCAN", "program": "dft"}, "notes": ["The remaining notes are on the crystal's structure and ground state.", "r²SCAN can give a metal moments that are too large, or that the real one lacks, and can choose the wrong order."], "caution": "The crystal's structure or ground state is in some doubt; see the notes after the results.", "structure": {"cell": {"a": 3.63, "b": 10.995, "c": 8.538}, "sites": [["Sc", "4c", 0, 0.0649, 0.25], ["Sc", "8f", 0, 0.362, 0.0441], ["Se", "4c", 0, 0.7623, 0.25]], "relaxed_in": "r²SCAN", "starting_structure": "a calculated one from the Alexandria database"}, "ground_state": {"method": "r²SCAN", "program": "dft", "energy_above_hull_meV_per_atom": 25, "magnetic_order": "antiferromagnetic", "kind_of_order_is_decided_in_this_method": false}, "notes_on_the_results": {"notes": ["The anisotropy is not settled, since the spins' response to spin–orbit coupling could not be solved.", "The remaining notes are on the crystal's structure and ground state.", "The magnetic order is undecided, since the lowest states are too close to rank with confidence."]}, "run_times": {"this_calculation": ["r²SCAN single point with force-theorem magnetic anisotropy, stopped by an error (8 atoms, 300 k-points, spin-polarised): 55 s on 16 vCPUs (AMD EPYC)."]}}